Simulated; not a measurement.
{"formula": "ScNi2Ge2Si", "space_group": "I4/mmm", "property": "relaxed structure and formation energy", "method": {"name": "r²SCAN", "program": "dft", "known_error": "On alloys and other crystals with few anions or none in our tests, it missed measured formation enthalpies by 0.05 eV per atom and volumes by 1.5% on average. Its competing phases and elements may have used any of our builds. Put on one zero, their energies agreed within 0.13 meV per atom in nine of ten, but about one magnetic run in fifty ended in another state."}, "notes": ["A learned potential took the relaxation's first steps, and DFT finished it. No distortion of lower symmetry was looked for, except any that an order of spins or orbitals brings, so the crystal may be unstable against one.", "The hull is built from a list of measured and predicted phases of these elements, in the same method. Most of those were relaxed by a learned potential and then loosely by DFT, which in a few left the potential's cell as it was.", "In our tests the cohesive energies of 22 transition metals missed by 0.4 eV per atom on average, and a compound carries its elements' errors in proportion.", "The states at the Fermi level are averaged over about 0.1 eV.", "A label such as Ni1 counts that element's sites, in the structure's order.", "Our list of phases has no other structure of this formula, so none was compared."], "values": {"formation_energy_eV_per_atom": -0.567, "energy_above_hull_meV_per_atom": 45, "cohesive_energy_eV_per_atom": 4.86, "band_gap_eV": 0.0, "states_at_fermi_level_per_eV_per_atom": 0.46, "unenhanced_sommerfeld_coefficient_mJ_per_K2_per_mol_of_atoms": 1.09, "density_g_per_cm3": 6.19, "volume_Å3_per_atom": 15.0, "magnetic_order": "none", "dimensions_of_bonding": 3, "is_polar": false, "nearest_neighbours_Å": {"Ni–Si": 2.22, "Ni–Ge": 2.29, "Sc–Si": 2.94}, "neighbours": {"Sc": "4 Si at 2.94 Å, 8 Ni (4 at 2.95 and 4 at 3.03 Å) and 4 Ge at 3.11 Å", "Ni1": "4 Si at 2.30 Å, 4 Ni at 2.77 Å and 4 Sc at 2.95 Å [distorted cuboctahedron]", "Ni2": "1 Si at 2.22 Å, 4 Ge at 2.29 Å and 4 Sc at 3.03 Å", "Ge": "2 Ni at 2.29 Å, 5 Ge (1 at 2.50 and 4 at 2.77 Å) and 2 Sc at 3.11 Å", "Si": "5 Ni (1 at 2.22 and 4 at 2.30 Å) and 4 Sc at 2.94 Å"}, "shortest_distances_of_other_pairs_Å": {"Si–Si": 3.68, "Sc–Sc": 3.92, "Ge–Si": 3.93}, "lowest_mixture_of_other_formulas": [{"formula": "Sc3Ni4Ge2Si2", "space_group": "Immm", "share_of_atoms": 0.393, "formation_energy_eV_per_atom": -0.853, "structure_is_from": "OQMD"}, {"formula": "ScNi6Si4", "space_group": "P-6m2", "share_of_atoms": 0.262, "formation_energy_eV_per_atom": -0.673, "structure_is_from": "Alexandria"}, {"formula": "Ge", "share_of_atoms": 0.214}, {"formula": "Sc3Ni4Ge4", "space_group": "Immm", "share_of_atoms": 0.131, "formation_energy_eV_per_atom": -0.764, "structure_is_from": "the Materials Project"}], "energy_above_that_mixture_meV_per_atom": 45}, "structure": {"cell": {"a": 3.916, "c": 23.475}, "sites": [["Sc", "4e", 0, 0, 0.1561], ["Ni", "4d", 0, 0.5, 0.25], ["Ni", "4e", 0, 0, 0.3961], ["Ge", "8g", 0, 0.5, 0.0532], ["Si", "4e", 0, 0, 0.3016]], "relaxed_in": "r²SCAN", "before_relaxation": {"source": "a calculated one, made by putting other elements into a structure from the Materials Project or the Crystallography Open Database and relaxing it with the learned potential PET-OMat", "space_group": "I4/mmm", "cell": {"a": 3.934, "c": 23.723}, "sites": [["Sc", "4e", 0, 0, 0.1545], ["Ni", "4d", 0, 0.5, 0.25], ["Ni", "4e", 0, 0, 0.3946], ["Ge", "8g", 0, 0.5, 0.053], ["Si", "4e", 0, 0, 0.3015]]}}, "notes_on_the_results": {"notes": ["The formation energy is relative to hcp Sc (ferromagnetic in r²SCAN, unlike the real metal; the moments lower that metal by about 40 meV per Sc atom), ferromagnetic fcc Ni, diamond Ge and diamond Si.", "No lower state came from starting with parallel or opposed spins."]}, "run_times": {"relaxation_and_ground_state": ["r²SCAN single point, 8 runs (12 atoms): from 10 s (243 k-points, light settings) to 26 s (243 k-points, spin-polarised, light settings) on 4 vCPUs (AMD EPYC), summing to 2.2 min.", "r²SCAN single point, 3 runs (24 atoms, 100 k-points, spin-polarised, light settings): 17 to 26 s each on 16 vCPUs (AMD EPYC), summing to 63 s.", "r²SCAN relaxation (12 atoms, 200 k-points, 6 steps): 11 s on 16 vCPUs (AMD EPYC).", "r²SCAN single point with band energies (12 atoms, 256 k-points, bands at 119 k-points): 9 s on 16 vCPUs (AMD EPYC).", "Together these used 31 vCPU-minutes."]}}